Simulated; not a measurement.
{"formula": "Ta3Ga", "space_group": "Cmcm", "property": "relaxed structure and formation energy", "method": {"name": "r²SCAN", "program": "dft", "known_error": "On alloys and other crystals with few anions or none in our tests, it missed measured formation enthalpies by 0.05 eV per atom and volumes by 1.5% on average. Its competing phases and elements may have used any of our builds. Put on one zero, their energies agreed within 0.13 meV per atom in nine of ten, but about one magnetic run in fifty ended in another state."}, "notes": ["A learned potential took the relaxation's first steps, and DFT finished it. No distortion of lower symmetry was looked for, except any that an order of spins or orbitals brings, so the crystal may be unstable against one.", "The values with spin–orbit coupling rest on a further run, with no atom moved. All the others leave it out.", "The hull is built from a list of measured and predicted phases of these elements, in the same method. Most of those were relaxed by a learned potential and then loosely by DFT, which in a few left the potential's cell as it was.", "In our tests the cohesive energies of 22 transition metals missed by 0.4 eV per atom on average, and a compound carries its elements' errors in proportion.", "The states at the Fermi level are averaged over about 0.1 eV.", "A label such as Ta1 counts that element's sites, in the structure's order.", "The formation energy is relative to bcc Ta and α-Ga."], "structure": {"cell": {"a": 6.201, "b": 9.487, "c": 4.65}, "sites": [["Ta", "4c", 0, 0.1327, 0.25], ["Ta", "8g", 0.2385, 0.3919, 0.25], ["Ga", "4c", 0, 0.6574, 0.25]], "relaxed_in": "r²SCAN", "before_relaxation": {"source": "a calculated one from the Alexandria database", "space_group": "Cmcm", "cell": {"a": 6.228, "b": 9.549, "c": 4.686}, "sites": [["Ta", "4c", 0, 0.1327, 0.25], ["Ta", "8g", 0.2389, 0.3925, 0.25], ["Ga", "4c", 0, 0.6571, 0.25]]}}, "values": {"formation_energy_eV_per_atom": -0.185, "energy_above_hull_meV_per_atom": 49, "cohesive_energy_eV_per_atom": 6.86, "band_gap_eV": 0.0, "states_at_fermi_level_per_eV_per_atom": 0.39, "unenhanced_sommerfeld_coefficient_mJ_per_K2_per_mol_of_atoms": 0.91, "density_g_per_cm3": 14.87, "volume_Å3_per_atom": 17.1, "magnetic_order": "none", "formation_energy_with_spin_orbit_eV_per_atom": -0.19, "band_gap_with_spin_orbit_eV": 0.0, "states_at_fermi_level_with_spin_orbit_per_eV_per_atom": 0.41, "dimensions_of_bonding": 3, "is_polar": false, "nearest_neighbours_Å": {"Ta–Ga": 2.75, "Ta–Ta": 2.8}, "neighbours": {"Ta1": "10 Ta (8 at 2.80 to 2.87 and 2 at 3.43 Å) and 4 Ga (2 at 3.06 and 2 at 3.11 Å)", "Ta2": "4 Ga (1 at 2.75, 2 at 2.80 and 1 at 2.92 Å) and 10 Ta at 2.80 to 3.56 Å", "Ga": "12 Ta at 2.75 to 3.11 Å [distorted anticuboctahedron]"}, "shortest_distances_of_other_pairs_Å": {"Ga–Ga": 3.79}, "lowest_mixture_of_other_formulas": [{"formula": "Ta2Ga", "space_group": "I4/mcm", "share_of_atoms": 0.75, "formation_energy_eV_per_atom": -0.308, "structure_is_from": "OQMD"}, {"formula": "Ta", "space_group": "P-42_1m", "share_of_atoms": 0.25, "formation_energy_eV_per_atom": -0.01, "lies_below_the_elements_reference": true, "structure_is_from": "the Materials Project"}], "energy_above_that_mixture_meV_per_atom": 49}, "notes_on_the_results": {"notes": ["Learned potentials relaxed some other structures of this formula and put them higher, and DFT didn't calculate them, so one may still be lower. The nearest is in space group Pm-3n, and is estimated to lie about 25 meV per atom higher.", "The relaxed crystal is itself among the listed phases, one from Alexandria.", "No lower state came from starting with parallel spins."]}, "run_times": {"relaxation_and_ground_state": ["The learned potential PET-MAD, first guess at the structure, which DFT may not use (8 atoms): 9 s on 4 vCPUs (Intel Xeon).", "r²SCAN single point, 5 runs (8 atoms): from 9 s (252 k-points, light settings) to 20 s (672 k-points) on 4 vCPUs (AMD EPYC), summing to 70 s.", "r²SCAN relaxation (8 atoms, 256 k-points, 8 steps): 11 s on 16 vCPUs (AMD EPYC).", "r²SCAN single point with band energies (8 atoms, 360 k-points, bands at 272 k-points): 16 s on 16 vCPUs (AMD EPYC).", "r²SCAN single point with density of states (8 atoms, 175 k-points, 1,400-point k-mesh for the density of states): 9 s on 16 vCPUs (AMD EPYC).", "r²SCAN+SOC single point with density of states (8 atoms, 175 k-points, 1,400-point k-mesh for the density of states): 19 s on 16 vCPUs (AMD EPYC).", "Together these used 20 vCPU-minutes."]}}